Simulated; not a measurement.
{"formula": "MnCo3Ga2", "space_group": "Cmmm", "property": "surface energy and work function", "of": {"face": "(0 1 0)", "termination": "Co, with Ga at 0.11 Å beneath it as cut"}, "method": {"name": "r²SCAN on a slab", "program": "dft", "known_error": "In our r²SCAN tests on four faces of Fe and Ni, work functions were 0.25 to 1.0 eV too low, and Fe's mean surface energy matched measurement; other magnets' are untested."}, "notes": ["The slab was started in the crystal's magnetic order, and no other was tried at the face.", "The surface stress is rough: in our test on one face of a metal, it went from 0.8 to 1.9 N/m with the mesh and the thickness.", "The moments are sizes, for each element's outermost atoms, however deep those lie. Each is within a sphere whose radius is about 0.4 of its atom's shortest bond, so a change in that bond at the face changes the value by that alone.", "The cut breaks 33.8 Co–Ga (2.50 Å), 16.9 Co–Co (2.76 Å) and 16.9 Ga–Ga (2.91 Å) bonds per nm², for the two new faces together.", "The slab is bare and stoichiometric. A learned potential (PET-OMat) chose its cut and starting positions, from which r²SCAN relaxed it. A reconstruction may have been missed, and no other thickness was tried.", "The remaining notes are on the crystal's structure and ground state.", "r²SCAN puts the magnetic metals Cr, Fe and Co too low in energy beside many of their compounds, so one that has been made can seem unstable, most of all where that element is among its competing phases.", "r²SCAN can give a metal moments that are too large, or that the real one lacks, and can choose the wrong order."], "structure": {"cell": {"a": 3.989, "b": 11.938, "c": 2.967}, "sites": [["Mn", "2a", 0, 0, 0], ["Co", "2c", 0.5, 0, 0.5], ["Co", "4j", 0, 0.1702, 0.5], ["Ga", "4i", 0, 0.339, 0]], "relaxed_in": "r²SCAN", "starting_structure": "a calculated one from the Alexandria database", "slab": {"atoms": 12, "thickness_A": 11.9, "surface_cell": {"a": 2.97, "b": 3.99, "gamma": 90.0}}}, "values": {"surface_energy_J_per_m2": 1.5, "work_function_eV": 4.72, "tensile_surface_stress_averaged_over_directions_N_per_m": 2.6, "outer_atoms_move_out_from_slab_middle_A": {"Co": -0.04}, "moment_within_spheres_of_topmost_atoms_μB": {"Co": 1.5, "Mn": 3.23}, "their_moment_within_spheres_in_the_crystal_μB": {"Co": 1.1, "Mn": 3.36}}, "ground_state": {"method": "r²SCAN", "program": "dft", "energy_above_hull_meV_per_atom": 14, "magnetic_order": "antiferromagnetic"}, "notes_on_the_results": {"notes": ["The remaining notes are on the crystal's structure and ground state.", "The crystal lies 14 meV per atom above another structure of this formula, one built by analogy with a form of TiCo₃Ga₂, in space group P-3m1."]}, "run_times": {"this_property": ["The learned potential PET-OMat, first guess at the structure, which DFT may not use (12 atoms): 9 s on 4 vCPUs (AMD EPYC).", "The learned potential PET-OMat, screening and relaxations of candidate slabs, 3 runs (at most 96 atoms): from 59 s (1 face) to 3.5 min (13 faces) on 16 vCPUs (AMD EPYC), summing to 5.5 min.", "r²SCAN relaxation in a fixed cell, 7 runs (spin-polarised, cell with vacuum): from 33 s (12 atoms, 130 k-points, 5 steps) to 4.0 min (48 atoms, 40 k-points, 6 steps) on 16 vCPUs (AMD EPYC), summing to 19 min.", "r²SCAN single point, 10 runs (spin-polarised): from 29 s (12 atoms, 1,540 k-points) to 4.3 min (36 atoms, 95 k-points, cell with vacuum) on 16 vCPUs (AMD EPYC), summing to 22 min.", "Together these used 12 vCPU-hours.", "These runs were for 7 cuts of its faces together."]}}